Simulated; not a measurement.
{"formula": "SrLaInO4", "space_group": "Pca2_1", "property": "refractive index and optical absorption", "method": {"name": "r²SCAN by independent particles, moved to HSE06's gap, without excitons, local fields, phonons or spin–orbit coupling", "program": "dft", "known_error": "In our tests on 54 crystals with direct gaps over 1.2 eV, it missed the refractive index measured below the gap by 3% on average, while Abbe numbers were about a quarter too high, and absorption near the edge was often only half the measured."}, "notes": ["r²SCAN misplaces the f levels of La, so the transitions from or to them are unreliable.", "The remaining notes are on the crystal's structure and ground state.", "The gap in r²SCAN is typically 20 to 30% too narrow, by our tests."], "values": {"refractive_index_at_long_wavelengths": 1.96, "electronic_permittivity": 3.83, "refractive_index_at_589_nm": 2.0, "refractive_index_at_589_nm_by_polarisation": {"along a": 2.0, "along b": 2.0, "along c": 1.99}, "birefringence_at_long_wavelengths": 0.009, "birefringence_at_589_nm": 0.011, "abbe_number": 34, "onset_of_direct_absorption_at_1_per_μm_eV": 4.83, "onset_above_band_gap_eV": 0.52, "onset_of_direct_absorption_at_10_per_μm_eV": 5.41, "direct_absorption_at_589_nm_per_μm": 0, "efficiency_of_an_ideal_solar_cell_0.5_μm_thick_by_direct_absorption_percent": 0.0}, "structure": {"cell": {"a": 12.557, "b": 5.945, "c": 5.86}, "sites": [["Sr", "4a", 0.1477, 0.2067, 0], ["La", "4a", 0.146, 0.6932, 0.4808], ["In", "4a", 0.0005, 0.2461, 0.4895], ["O", "4a", 0.0281, 0.46, 0.7804], ["O", "4a", 0.0324, 0.9511, 0.69], ["O", "4a", 0.1696, 0.3008, 0.4138], ["O", "4a", 0.1744, 0.7756, 0.0823]], "relaxed_in": "r²SCAN", "starting_structure": "a calculated one from the Materials Project"}, "ground_state": {"method": "r²SCAN", "program": "dft", "energy_above_hull_meV_per_atom": 35, "magnetic_order": "none"}, "notes_on_the_results": {"notes": ["Every transition is moved up by 0.82 eV, which makes the least direct gap 4.31 eV, as in HSE06. That is also its band gap.", "The transition across r²SCAN's least direct gap, at Γ, is weak: its Kane energy 2|p|²/m is 0.01 eV, as a mean over polarisations (0.00 along a, 0.00 along b and 0.04 along c). That is summed over the 2 transitions within about 0.03 eV of the lowest. The first transition at that point whose mean Kane energy is 1 eV or more lies 0.54 eV higher.", "Direct absorption that is under 1 per μm, but can still matter in a thick piece, begins at the least direct gap of 4.31 eV.", "The polarisations' onsets lie close together: their spread, from where one reaches 1 per μm to where all do, is 0.07 eV.", "Up to 11 eV, the mean ε₂, smoothed by 0.1 eV, has a peak of 5.2 at 8.0 eV.", "The onsets share the error of HSE06's gap. In our tests on crystals other than halides to which it gave 4 to 6 eV, HSE06 missed 14 measured band gaps by 0.4 eV on average, nearly always too narrow, and 28 edges of absorption by as much, either way."]}, "run_times": {"this_property": ["HSE06 single point with band energies (28 atoms, 18 k-points, bands at 7 k-points): 32 s on 16 vCPUs (AMD EPYC).", "r²SCAN single point with independent-particle optics (28 atoms, 48 k-points, 24-point k-mesh for the optics, 275 bands, k·p interpolation between the k-points): 2.9 min on 4 vCPUs (AMD EPYC).", "r²SCAN single point with independent-particle optics (28 atoms, 48 k-points, 1 k-point for the optics, 114 empty bands): 2.5 min on 4 vCPUs (Intel Xeon).", "Together these used 30 vCPU-minutes."]}}